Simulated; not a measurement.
{"formula": "C12H10Cl2N2Zn", "space_group": "P-1", "property": "effective masses", "method": {"name": "r²SCAN+rVV10 without spin–orbit coupling or phonons, as the bare bands' conductivity masses, averaged over each edge's carriers at 300 K", "program": "The DFT code and BoltzTraP2 26.3.1"}, "notes": ["A carrier's mass is the harmonic mean over directions.", "The distance to the next band is the least at one k-point, among the states within 0.1 eV of the edge.", "Values are capped at 50 mₑ. A heavier mass is only rough, and the interpolation's noise can make it far too light.", "Coordinates of k are in the reciprocal axes of the conventional cell.", "The remaining notes are on the crystal's structure and ground state.", "The gap in r²SCAN+rVV10 is typically 20 to 30% too narrow, by our tests."], "caution": "Some of these results are doubtful; see the notes after them.", "values": {"electron_mass_mₑ": 5.7, "electron_masses_by_direction_mₑ": {"at 4° from a": 3.0, "at 28° from the normal to the ac plane": 5.8, "at 6° from [011]": 48}, "electron_density_of_states_mass_mₑ": 5.4, "effective_density_of_conduction_states_at_300_K_per_cm3": 3.2e+20, "conduction_bottom_at": "Γ", "distance_to_the_next_conduction_band_eV": 0.09, "hole_mass_mₑ": 3.2, "hole_masses_by_direction_mₑ": {"along a": 1.2, "at 25° from [01−1]": 15, "at 7° from [011]": "over 50"}, "hole_density_of_states_mass_mₑ": 4.6, "effective_density_of_valence_states_at_300_K_per_cm3": 2.5e+20, "valence_top_at": "zone-boundary point k = (0.5, −0.5, 0)", "distance_to_the_next_valence_band_eV": 0.06}, "structure": {"cell": {"a": 4.937, "b": 8.301, "c": 14.552, "alpha": 77.52, "beta": 93.57, "gamma": 92.7}, "sites": [["N", "2i", 0.1847, 0.3165, 0.3292], ["N", "2i", 0.1882, 0.6608, 0.1584], ["H", "2i", -0.1184, 0.2173, 0.7369], ["H", "2i", 0.1355, 0.4633, 0.424], ["H", "2i", 0.1119, 0.2792, 0.0588], ["H", "2i", 0.1344, 0.0484, 0.6756], ["H", "2i", 0.2166, 0.1518, 0.2432], ["H", "2i", 0.2423, 0.5578, 0.0442], ["H", "2i", 0.2232, 0.7151, 0.4915], ["H", "2i", 0.2386, 0.0428, 0.8298], ["H", "2i", 0.467, 0.1182, 0.5664], ["H", "2i", 0.4741, 0.096, 0.0783], ["Zn", "2i", 0.422, 0.4944, 0.2498], ["C", "2i", -0.067, 0.6503, 0.5965], ["C", "2i", -0.0596, 0.2261, 0.8087], ["C", "2i", 0.0686, 0.2618, 0.9876], ["C", "2i", 0.0806, 0.9347, 0.6528], ["C", "2i", 0.1135, 0.1746, 0.3027], ["C", "2i", 0.1279, 0.6463, 0.0694], ["C", "2i", 0.1316, 0.7521, 0.5492], ["C", "2i", 0.1386, 0.1294, 0.8612], ["C", "2i", 0.213, 0.1488, 0.9528], ["C", "2i", 0.2144, 0.8977, 0.5782], ["C", "2i", 0.4277, 0.0106, 0.5358], ["C", "2i", 0.4286, 0.059, 0.0117], ["Cl", "2i", 0.3662, 0.635, 0.8425], ["Cl", "2i", 0.5973, 0.6394, 0.3541]], "relaxed_in": "r²SCAN+rVV10", "starting_structure": "a measured one from the Crystallography Open Database"}, "ground_state": {"method": "r²SCAN+rVV10", "program": "dft", "energy_above_hull_meV_per_atom": 200, "magnetic_order": "none"}, "notes_on_the_results": {"notes": ["Holes, whose edge lies at the zone-boundary point k = (0.5, −0.5, 0): 1.17 mₑ along a, 14.9 at 25° from [01−1] and 290 at 7° from [011], with a harmonic mean of 3.25. Their density-of-states mass, with all bands and valleys, is 4.59 mₑ. At the edge's own wavevector, the next band lies 0.11 eV lower. Among the states within 0.1 eV of the edge, that vertical distance falls to about 0.06 eV.", "The remaining notes are on the crystal's structure and ground state.", "The crystal's relaxation moved far from the starting structure.", "Its volume ends 8% smaller and its cell's a ends 7% shorter than in the measured structure from which it began. The calculation leaves out thermal and zero-point expansion."], "on_the_method": {"known_error": "We have no test on bands as narrow as its electrons' and holes', whose masses depend strongly on the functional, and whose real carriers often hop as small polarons."}}, "run_times": {"this_property": ["r²SCAN+rVV10 single point with band energies, 4 runs (54 atoms, 24 k-points): from 19 s (bands at 61 k-points) to 55 s (bands at 320 k-points) on 16 vCPUs (AMD EPYC), summing to 2.8 min.", "BoltzTraP2, band interpolation and Boltzmann transport (54 atoms, 5 bands, 321 irreducible k-points): 3 s on 4 vCPUs (AMD EPYC).", "Together these used 45 vCPU-minutes."]}}